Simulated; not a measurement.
{"formula": "LaY2Cu3", "space_group": "P4/mmm", "property": "optical response and colour of a metal", "method": {"name": "r²SCAN", "program": "dft", "known_error": "In our tests on 21 metals, its reflectance near 633 nm missed the measured one by 4 percentage points in the median, but by 19 to 28 in copper, TiN and AuAl₂, and in an earlier test by 38 in VN."}, "notes": ["The spectrum is that of independent particles, without local fields or spin–orbit coupling. The free electrons' damping isn't calculated, but taken as 0.1 eV. The transitions between bands are smeared by 0.1 eV, and their lifetimes, which would smooth peaks and dips, are left out.", "A reflectance is a flat surface's at normal incidence, and the colour is that of its mirror reflection in daylight. They and ε are means over polarisations. The film is free-standing and has that mean ε, and the sunlight is AM1.5G. The sphere is far smaller than the wavelength, and a value for a range is a mean over photon energy. The dip is the lowest clear local minimum from 390 to 750 nm, and its place is only rough.", "r²SCAN puts the filled d bands of Cu too high, so any transitions from them begin too low, in a true metal by some tenths of an eV. r²SCAN misplaces the f levels of La, so the transitions from or to them are unreliable.", "The lowest plasmon is taken as the first energy at which ε₁ rises through zero with an ε₂ under 2, or under 5 if that zero is sharp. The strongest peak of energy loss can lie far higher. Over 8 eV ε₁ often grazes zero, so the plasmon can be many eV wide, and another zero could have counted. Its energy hasn't been tested against measurement."], "structure": {"cell": {"a": 3.514, "c": 10.613}, "sites": [["La", "1a", 0, 0, 0], ["Y", "2g", 0, 0, 0.3387], ["Cu", "1d", 0.5, 0.5, 0.5], ["Cu", "2h", 0.5, 0.5, 0.188]], "relaxed_in": "r²SCAN", "starting_structure": "a calculated one from the Alexandria database"}, "values": {"unscreened_plasma_energy_of_free_electrons_eV": 4.92, "least_unscreened_plasma_energy_over_polarisations_eV": 4.07, "polarisation_of_plasmon_and_onset": "across c", "lowest_plasmon_eV": 10.25, "interband_onset_eV": null, "reflectance_percent": {"450 nm": 47, "550 nm": 41, "633 nm": 50, "650 nm": 52}, "permittivity_at_633_nm": {"ε1": -3.3, "ε2": 8.7}, "dip_in_reflectance": {"wavelength_nm": 490, "reflectance_percent": 39}, "interband_ε2": {"0.5 eV": 52, "0.75 eV": 43, "1 eV": 34, "1.25 eV": 17, "1.5 eV": 11, "2 eV": 8.4, "3 eV": 8.1, "5 eV": 8.5}, "plasmonic_quality_−ε1/ε2_at_633_nm": 0.38, "colour_CIELAB": {"L*": 71, "a*": 8, "b*": -2, "C*": 9}, "sunlight_absorbed_by_an_opaque_piece_percent": 39, "daylight_through_a_10_nm_film_percent": 43, "width_of_hyperbolic_range_eV": 0.0, "absorption_of_a_small_sphere_in_water_um2_per_um3": {"400 to 700 nm": 25, "700 to 1350 nm": 6.9}, "mean_interband_ε2_from_800_to_2500_nm": 30}, "ground_state": {"method": "r²SCAN", "program": "dft", "energy_above_hull_meV_per_atom": 35, "magnetic_order": "none"}, "notes_on_the_results": {"notes": ["The free electrons' plasma energy is 4.92 eV (5.3 across c and 4.1 along c). The plasmon is given for light polarised across c, where the crystal conducts best. That polarisation's ε₁ first rises through zero at 2.24 eV, but with an ε₂ of 8.5 that is too damped to count as a plasmon. The lowest zero that is sharp, or has little loss, is the plasmon at 10.25 eV.", "Up to 8 eV, the mean ε₂ of the transitions between bands has local peaks of 12 at 2.7 eV and 9.5 at 4.8 eV. For light polarised across c, the ε₂ of the transitions between bands is already over 1 at 0.3 eV, the lowest energy that is looked at, so no onset is given. A clear window, in which it stays under 1 just above the plasmon, is looked for only where the plasmon lies under 5 eV.", "Between 0.5 and 5 eV, a small sphere of it in water absorbs with its most prominent peak at 2.10 eV, where its cross-section for each volume is 25 μm² per μm³ and ε is −1.6 + 8.3i for the polarisation that absorbs most. By 5 eV that cross-section has risen further, to 60. The sphere's plasmon needs ε₁ near −3.5 and a small ε₂.", "From 2.24 eV to 2.48 eV, ε₁ is negative for one polarisation and positive for another, and that is the widest of several such stretches. But to count as hyperbolic it has to be larger in size than ε₂ in both, and no such range is 0.05 eV wide. Within that stretch it comes nearest at 2.31 eV, where ε is 0.61 + 8.9i across c and −0.68 + 9.6i along c."]}, "run_times": {"this_property": ["r²SCAN single point with independent-particle optics (6 atoms, 432 k-points, 108 bands, k·p interpolation between the k-points): 63 s on 4 vCPUs (AMD EPYC)."]}}